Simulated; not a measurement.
{"formula": "La5Ga2Al", "space_group": "I4/mcm", "property": "relaxed structure and formation energy", "method": {"name": "r²SCAN", "program": "dft", "known_error": "On alloys and other crystals with few anions or none in our tests, it missed measured formation enthalpies by 0.05 eV per atom and volumes by 1.5% on average. Its competing phases and elements may have used any of our builds. Put on one zero, their energies agreed within 0.13 meV per atom in nine of ten, but about one magnetic run in fifty ended in another state."}, "notes": ["The hull is built from a list of measured and predicted phases of these elements, in the same method. Most of those were relaxed by a learned potential and then loosely by DFT, which in a few left the potential's cell as it was.", "The states at the Fermi level are averaged over about 0.1 eV.", "A label such as La1 counts that element's sites, in the structure's order.", "The formation energy is relative to double hcp La, α-Ga and fcc Al.", "Our list of phases has no other structure of this formula, so none was compared."], "caution": "Some of these results are doubtful; see the notes after them.", "values": {"formation_energy_eV_per_atom": -0.467, "energy_above_hull_meV_per_atom": 25, "cohesive_energy_eV_per_atom": 4.08, "band_gap_eV": 0.0, "states_at_fermi_level_per_eV_per_atom": 1.0, "unenhanced_sommerfeld_coefficient_mJ_per_K2_per_mol_of_atoms": 2.37, "density_g_per_cm3": 5.86, "volume_Å3_per_atom": 30.52, "magnetic_order": "ferromagnetic", "kind_of_order_is_decided_in_this_method": false, "net_moment_μB_per_formula_unit": 1.36, "dimensions_of_bonding": 3, "is_polar": false, "nearest_neighbours_Å": {"Ga–Ga": 2.63, "La–Ga": 3.26, "La–Al": 3.35}, "neighbours": {"La1": "4 Ga at 3.29 Å, 2 Al at 3.66 Å and 8 La at 3.72 Å", "La2": "3 Ga (1 at 3.26 and 2 at 3.27 Å), 2 Al at 3.35 Å and 6 La at 3.40 to 4.12 Å", "Ga": "1 Ga at 2.63 Å and 8 La (2 at 3.26, 4 at 3.27 and 2 at 3.29 Å)", "Al": "10 La (8 at 3.35 and 2 at 3.66 Å)"}, "lowest_mixture_of_other_formulas": [{"formula": "La5Ga3", "space_group": "P4/ncc", "share_of_atoms": 0.667, "formation_energy_eV_per_atom": -0.557, "structure_is_from": "the Materials Project"}, {"formula": "La3Al", "space_group": "P6_3/mmc", "share_of_atoms": 0.167, "formation_energy_eV_per_atom": -0.259, "structure_is_from": "the Materials Project"}, {"formula": "LaAl", "space_group": "Cmcm", "share_of_atoms": 0.167, "formation_energy_eV_per_atom": -0.466, "structure_is_from": "the Materials Project"}], "energy_above_that_mixture_meV_per_atom": 25}, "structure": {"cell": {"a": 8.162, "c": 14.659}, "sites": [["La", "4c", 0, 0, 0], ["La", "16l", 0.1766, 0.6766, 0.1494], ["Ga", "8h", 0.3862, 0.8862, 0], ["Al", "4a", 0, 0, 0.25]], "relaxed_in": "r²SCAN", "before_relaxation": {"source": "a calculated one from the Alexandria database", "space_group": "I4/mcm", "cell": {"a": 8.1, "c": 14.724}, "sites": [["La", "4c", 0, 0, 0], ["La", "16l", 0.1758, 0.6758, 0.1495], ["Ga", "8h", 0.3847, 0.8847, 0], ["Al", "4a", 0, 0, 0.25]]}}, "notes_on_the_results": {"notes": ["DFT reaches this structure both by itself and after a learned potential has taken the relaxation's first steps. No distortion of lower symmetry was looked for, except any that an order of spins or orbitals brings, so the crystal may be unstable against one.", "A rougher run with slight opposed spins ended close enough in energy to parallel spins that those may not be the lowest, so the kind of order isn't decided.", "DFT often gives a metal weak moments that the real one lacks, so this one's may not be real."]}, "run_times": {"relaxation_and_ground_state": ["The learned potential PET-MAD, first guess at the structure, which DFT may not use (16 atoms): 16 s on 4 vCPUs (Intel Xeon).", "r²SCAN single point, 3 runs (16 atoms): from 19 s (5×5×5 k-mesh, light settings) to 33 s (3×3×3 k-mesh, spin-polarised) on 4 vCPUs (AMD EPYC), summing to 83 s.", "r²SCAN single point, 15 runs: from 14 s (16 atoms, 200 k-points) to 68 s (16 atoms, 5×5×5 k-mesh, spin-polarised, light settings) on 16 vCPUs (AMD EPYC), summing to 10 min.", "r²SCAN relaxation, 4 runs (16 atoms): from 18 s (32 k-points, spin-polarised, 4 steps) to 62 s (5×5×5 k-mesh, spin-polarised, 7 steps) on 16 vCPUs (AMD EPYC), summing to 2.1 min.", "r²SCAN single point with band energies (16 atoms, 200 k-points, bands at 61 k-points, spin-polarised): 62 s on 16 vCPUs (AMD EPYC).", "Together these used 3.7 vCPU-hours."]}}